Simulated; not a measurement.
{"formula": "SrLaCuTe2Se", "space_group": "Cmcm", "property": "lattice thermal conductivity", "of": {"temperature_K": 300}, "method": {"name": "the phonons' Boltzmann equation with three-phonon, four-phonon and isotope scattering, and wave-like tunnelling between branches, on forces from r²SCAN+rVV10", "program": "The DFT code, phono3py 4.13 and FourPhonon 1.3, with our own scripts for the force constants", "known_error": "In our tests near 300 K, some in PBEsol, crystals that were too anharmonic for this method or had imaginary modes came out at 0.3 to 4 times the measured value."}, "notes": ["The crystal is taken as perfectly ordered, and any mixing of its elements on one kind of site, as in a solid solution, would usually lower the conductivity, and greatly if their masses differ widely.", "Wavevectors q are in the reciprocal axes of the conventional cell. After ≡ comes the shortest equivalent one.", "The values leave out spin–orbit coupling.", "The remaining notes are on the crystal's structure and ground state.", "r²SCAN+rVV10 puts Cu's and Ag's filled d levels too high, so such a compound's gap is typically 0.6 to 1.1 eV too narrow, and can close.", "With spin–orbit coupling a gap in r²SCAN+rVV10 is usually too narrow, so it needn't be nearer the real one than the gap without."], "caution": "Some of these results are doubtful; see the notes after them.", "values": {"conductivity_W_per_m_K": null}, "structure": {"cell": {"a": 4.362, "b": 14.297, "c": 11.221}, "sites": [["Sr", "4c", 0, 0.2703, 0.25], ["La", "4a", 0, 0, 0], ["Cu", "4c", 0, 0.5283, 0.25], ["Te", "8f", 0, 0.3499, 0.5748], ["Se", "4c", 0, 0.9298, 0.25]], "relaxed_in": "r²SCAN+rVV10", "starting_structure": "a calculated one from the Open Quantum Materials Database"}, "ground_state": {"method": "r²SCAN+rVV10", "program": "dft", "energy_above_hull_meV_per_atom": 51, "magnetic_order": "none"}, "notes_on_the_results": {"notes": ["The conductivity isn't settled, since at 300 K the calculated widths of its phonons are on average 10.9% of their frequencies, and we trust this perturbation theory only up to 8%. Without four-phonon scattering, whose calculated rates are unsure once they are so high, the mean width would be 7.2%. The fitted force constants give no imaginary phonon.", "The solution itself came to 0.89 W/(m K), as a mean over directions. That and the figures below may be far off, and count as no values. In our tests, crystals that were too anharmonic mostly came out at 0.4 to 0.9 times their measured conductivities, but CuI at 4 times. The force constants were fitted to the forces in 118 randomly displaced supercells, with Born charges found by perturbation theory with r²SCAN.", "By direction, the solution came to 1.16 W/(m K) along a, 0.69 along b and 0.84 along c.", "The heat capacity is 1.39 MJ/(m³ K). In displacements as large as classical thermal motion's, the cubic forces are 21% of the harmonic ones. The strongest bonds set that figure, which says little of a loosely held atom. Over all the modes, most of which carry little heat, the phonons' widths are on average 10.9% of their frequencies, and would be 7.2% without four-phonon scattering. Four-phonon collisions make 19% of the scattering of those that carry the heat.", "Half of the heat is carried by phonons below 32 cm⁻¹, and nine tenths below 102, in a spectrum that reaches 199. Half is carried by free paths of over 14 nm, in modes that hold 1.0% of the heat capacity. Half is carried by phonons that are faster than 1.6 km/s, and half by those that live longer than 7.6 ps. These medians follow whichever modes still carry the heat, so more scattering can raise them.", "By frequency, in steps of 20 cm⁻¹ from zero, the shares of the heat are 23, 40, 17, 5, 5, 4, 1 and 2%, with 4% above 160. By branch, counted from the lowest at each wavevector, the first 6 carry 28, 23, 20, 5, 3 and 0%, and the other 30 together 22%.", "These are the 8 modes with the largest shares of the heat on this mesh of 750 wavevectors, each with its number of equivalent wavevectors, its frequency, speed and lifetime, and their joint share: branch 3 at q = (0, 0, 1/5), ×2, 22 cm⁻¹, 3.2 km/s, 34 ps, 3.4%; branch 3 at q = (0, 1/5, 0), ×2, 16 cm⁻¹, 3.3 km/s, 34 ps, 2.6%; branch 1 at q = (1/15, 1/5, 1/5), ×8, 16 cm⁻¹, 1.8 km/s, 27 ps, 2.1%; branch 3 at q = (0, 1/5, 1/5), ×4, 25 cm⁻¹, 2.9 km/s, 16 ps, 1.9%; branch 3 at q = (1/15, 0, 1/5), ×4, 28 cm⁻¹, 3.4 km/s, 11 ps, 1.9%; branch 2 at q = (0, 0, 1/5), ×2, 12 cm⁻¹, 2.1 km/s, 44 ps, 1.8%; branch 1 at q = (0, 1/5, 1/5), ×4, 14 cm⁻¹, 1.6 km/s, 46 ps, 1.8%; branch 3 at q = (1/15, 1/5, 1/5), ×8, 32 cm⁻¹, 3.0 km/s, 7.1 ps, 1.7%. The modes nearest Γ also stand for the longer waves that the mesh misses, so their shares, and those of the lowest frequencies, depend on the mesh. The four-phonon rates are sampled at random, so the lifetime and share of a mode that is scattered mostly that way can be far off.", "It would be 23% higher without four-phonon scattering, 1% higher with one isotope of each element, and the same by relaxation times, which treat every collision as resisting the flow. Tunnelling between modes gives 20% of it, or 0.18 W/(m K), which is left out of the shares of the heat above. Our own correction for the longest sound waves, which phono3py's mesh samples poorly, gives 10% of the conductivity. In grains of 100 nm, whose walls scatter every phonon, it is 0.75 W/(m K), or 84% as much. That includes 0.18 W/(m K) of tunnelling, which was calculated again with the walls' scattering added to the modes' widths. Of the heat in those grains, tunnelling aside, half is carried below 37 cm⁻¹ and nine tenths below 111, and the lowest three branches carry 65%. With tunnelling, the conductivity within such a grain is 1.02 W/(m K) along a, 0.56 along b and 0.67 along c. Tunnelling isn't calculated again for the mean values without four-phonon scattering and with one isotope of each element, but is held at 0.18 W/(m K).", "By the fitted force constants, the lowest optical mode at Γ is 45 cm⁻¹, with 40% of its kinetic energy on Te, 34% on La and 17% on Sr; and the lowest mode of the waves that double the cell, at the zone-boundary point q = (1, 0, 0) ≡ (0, 1, 0), is 18 cm⁻¹, with 48% of its kinetic energy on Te, 26% on Sr and 23% on La. Under 40 cm⁻¹ the fit can be off by tens of cm⁻¹, and can hide a weak instability. A mode can be low because its atoms are heavy, so these shares needn't show which atom is held most loosely.", "At 300 K its phonons are strongly damped. Heat then also shifts their frequencies, which is left out, and can change the value by a third or more.", "A separate calculation of its harmonic spectrum, by frozen waves, found no imaginary mode at its own wavevectors."]}, "run_times": {"this_property": ["Drawing of randomly displaced supercells: 2 s on 4 vCPUs (AMD EPYC).", "r²SCAN+rVV10 single point, 122 runs: from 9 s (36 atoms, 8 k-points) to 2.0 min (60 atoms, 12 k-points) on 16 vCPUs, summing to 47 min.", "r²SCAN DFPT permittivity and Born charges with their ground state (12 atoms, 80 k-points, further k-points of its own for the field's response): 2.3 min on 16 vCPUs (Intel Xeon).", "phono3py and FourPhonon, phonon Boltzmann transport with three-phonon scattering and randomly sampled four-phonon processes, after a fit of force constants to given forces (12 atoms, 750 three-phonon q-points): 3.2 min on 16 vCPUs (AMD EPYC).", "Together these used 14 vCPU-hours."]}}